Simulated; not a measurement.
{"formula": "Y2Pd2Ag", "space_group": "P4/mbm", "property": "relaxed structure and formation energy", "method": {"name": "r²SCAN", "program": "dft", "known_error": "On alloys and other crystals with few anions or none in our tests, it missed measured formation enthalpies by 0.05 eV per atom and volumes by 1.5% on average. Its competing phases and elements may have used any of our builds. Put on one zero, their energies agreed within 0.13 meV per atom in nine of ten, but about one magnetic run in fifty ended in another state."}, "notes": ["A learned potential took the relaxation's first steps, and DFT finished it. No distortion of lower symmetry was looked for, except any that an order of spins or orbitals brings, so the crystal may be unstable against one.", "The hull is built from a list of measured and predicted phases of these elements, in the same method. Most of those were relaxed by a learned potential and then loosely by DFT, which in a few left the potential's cell as it was.", "In our tests the cohesive energies of 22 transition metals missed by 0.4 eV per atom on average, and a compound carries its elements' errors in proportion.", "The states at the Fermi level are averaged over about 0.1 eV.", "The formation energy is relative to hcp Y (ferromagnetic in r²SCAN, unlike the real metal; the moments lower that metal by about 40 meV per Y atom), fcc Pd (ferromagnetic in r²SCAN, unlike the real metal; the moments lower that metal by about 10 meV per Pd atom) and fcc Ag.", "Our list of phases has no other structure of this formula, so none was compared."], "values": {"formation_energy_eV_per_atom": -0.75, "energy_above_hull_meV_per_atom": 3, "cohesive_energy_eV_per_atom": 4.61, "band_gap_eV": 0.0, "states_at_fermi_level_per_eV_per_atom": 0.53, "unenhanced_sommerfeld_coefficient_mJ_per_K2_per_mol_of_atoms": 1.24, "density_g_per_cm3": 7.72, "volume_Å3_per_atom": 21.44, "magnetic_order": "none", "dimensions_of_bonding": 3, "is_polar": false, "nearest_neighbours_Å": {"Pd–Pd": 2.81, "Y–Pd": 2.82, "Pd–Ag": 2.99}, "neighbours": {"Y": "6 Pd (2 at 2.82 and 4 at 2.97 Å), 4 Ag at 3.37 Å and 3 Y (2 at 3.69 and 1 at 3.70 Å)", "Pd": "1 Pd at 2.81 Å, 6 Y (2 at 2.82 and 4 at 2.97 Å) and 2 Ag at 2.99 Å", "Ag": "4 Pd at 2.99 Å, 8 Y at 3.37 Å and 2 Ag at 3.69 Å"}, "lowest_mixture_of_other_formulas": [{"formula": "YPdAg", "space_group": "Cmcm", "share_of_atoms": 0.6, "formation_energy_eV_per_atom": -0.641, "structure_is_from": "Alexandria"}, {"formula": "YPd", "space_group": "Cmcm", "share_of_atoms": 0.4, "formation_energy_eV_per_atom": -0.921, "structure_is_from": "the Materials Project"}], "energy_above_that_mixture_meV_per_atom": 3}, "structure": {"cell": {"a": 7.62, "c": 3.691}, "sites": [["Y", "4g", 0.1714, 0.6714, 0], ["Pd", "4h", 0.3697, 0.8697, 0.5], ["Ag", "2b", 0, 0, 0.5]], "relaxed_in": "r²SCAN", "before_relaxation": {"source": "a calculated one from the Open Quantum Materials Database", "space_group": "P4/mbm", "cell": {"a": 7.613, "c": 3.741}, "sites": [["Y", "4g", 0.1717, 0.6717, 0], ["Pd", "4h", 0.3698, 0.8698, 0.5], ["Ag", "2b", 0, 0, 0.5]]}}, "notes_on_the_results": {"notes": ["The relaxed crystal is itself among the listed phases, one from OQMD.", "No lower state came from starting with parallel or opposed spins."]}, "run_times": {"relaxation_and_ground_state": ["The learned potential PET-MAD, first guess at the structure, which DFT may not use (10 atoms): 14 s on 4 vCPUs (AMD EPYC).", "r²SCAN single point, 9 runs (10 atoms): from 9 s (160 k-points, light settings) to 29 s (160 k-points, spin-polarised, light settings) on 4 vCPUs (AMD EPYC), summing to 2.4 min.", "r²SCAN single point, 3 runs (20 atoms, 96 k-points, spin-polarised, light settings): 19 to 23 s each on 16 vCPUs, summing to 62 s.", "r²SCAN relaxation (10 atoms, 180 k-points, 4 steps): 8 s on 16 vCPUs (AMD EPYC).", "r²SCAN single point with band energies (10 atoms, 275 k-points, bands at 128 k-points): 13 s on 16 vCPUs (AMD EPYC).", "Together these used 33 vCPU-minutes."]}}